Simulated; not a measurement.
{"formula": "C16H30N4O2S2", "space_group": "P-1", "property": "effective masses", "method": {"name": "r²SCAN+rVV10 without spin–orbit coupling or phonons, as the bare bands' conductivity masses, averaged over each edge's carriers at 300 K", "program": "The DFT code and BoltzTraP2 26.3.1"}, "notes": ["A carrier's mass is the harmonic mean over directions.", "The distance to the next band is the least at one k-point, among the states within 0.1 eV of the edge.", "A density-of-states mass gives the effective density of states at 300 K, and can lie under the conductivity mass where a band isn't parabolic.", "Values are capped at 50 mₑ. A heavier mass is only rough, and the interpolation's noise can make it far too light.", "Coordinates of k are in the reciprocal axes of the conventional cell.", "The remaining notes are on the crystal's structure and ground state.", "In a crystal of molecules, the gap in r²SCAN+rVV10 was typically 35 to 45% narrower than by G₀W₀ in our tests."], "structure": {"cell": {"a": 4.8, "b": 6.289, "c": 15.396, "alpha": 86.06, "beta": 86.8, "gamma": 81.42}, "sites": [["C", "2i", 0.0224, 0.3898, 0.4809], ["C", "2i", 0.0704, 0.1582, 0.6213], ["C", "2i", 0.1671, 0.066, 0.777], ["C", "2i", 0.2145, 0.6548, 0.935], ["C", "2i", 0.2117, 0.2206, 0.5349], ["C", "2i", 0.3366, 0.8605, 0.909], ["C", "2i", 0.3987, 0.6161, 0.7123], ["C", "2i", 0.4521, 0.2406, 0.2361], ["H", "2i", 0.0021, 0.6654, 0.9116], ["H", "2i", 0.1157, 0.4021, 0.4146], ["H", "2i", 0.1817, 0.6649, 0.524], ["H", "2i", 0.2018, 0.632, 1.0058], ["H", "2i", 0.2103, 0.9977, 0.9386], ["H", "2i", 0.2575, 0.073, 0.4994], ["H", "2i", 0.2558, 0.5312, 0.7548], ["H", "2i", 0.2767, 0.7097, 0.6615], ["H", "2i", 0.3421, 0.5129, 0.9087], ["H", "2i", 0.3185, 0.3395, 0.1894], ["H", "2i", 0.3136, 0.1506, 0.2781], ["H", "2i", 0.4136, 0.2732, 0.5452], ["H", "2i", 0.4543, 0.1223, 0.6751], ["H", "2i", 0.4458, 0.505, 0.3177], ["H", "2i", 0.4471, 0.1512, 0.0702], ["O", "2i", 0.181, 0.8618, 0.3736], ["N", "2i", 0.2446, 0.1166, 0.6891], ["N", "2i", 0.3475, 0.9087, 0.8148], ["S", "2i", 0.1147, 0.7965, 0.1734]], "relaxed_in": "r²SCAN+rVV10", "starting_structure": "a measured one from the Crystallography Open Database"}, "values": {"electron_mass_mₑ": 3.9, "electron_masses_by_direction_mₑ": {"at 4° from the normal to the bc plane": 2.4, "at 8° from [011]": 4.6, "at 31° from the normal to the ac plane": 8.0}, "electron_density_of_states_mass_mₑ": 3.4, "effective_density_of_conduction_states_at_300_K_per_cm3": 1.6e+20, "conduction_bottom_at": "zone-boundary point k = (0.5, 0.5, 0.5)", "distance_to_the_next_conduction_band_eV": 0.02, "hole_mass_mₑ": 11, "hole_masses_by_direction_mₑ": {"along [1−10]": 4.0, "at 15° from [110]": "over 50", "at 2° from the normal to the ab plane": "over 50"}, "hole_density_of_states_mass_mₑ": 12, "effective_density_of_valence_states_at_300_K_per_cm3": 1.1e+21, "valence_top_at": "zone-boundary point k = (0.5, 0, 0)", "distance_to_the_next_valence_band_eV": 0.0}, "ground_state": {"method": "r²SCAN+rVV10", "program": "dft", "energy_above_hull_meV_per_atom": 122, "magnetic_order": "none"}, "notes_on_the_results": {"notes": ["Holes, whose edge lies at the zone-boundary point k = (0.5, 0, 0): 4.00 mₑ along [1−10], 72 at 15° from [110] and 210 at 2° from the normal to the ab plane, with a harmonic mean of 11.2. Their density-of-states mass, with all bands and valleys, is 12.3 mₑ. At the edge's own wavevector, the next band lies 0.02 eV lower. Among the states within 0.1 eV of the edge, that vertical distance falls to zero."], "on_the_method": {"known_error": "We have no test on crystals of molecules or on bands as narrow as its electrons' and holes', whose masses depend strongly on the functional, and whose real carriers often hop as small polarons."}}, "run_times": {"this_property": ["r²SCAN+rVV10 single point with band energies, 6 runs (54 atoms, 24 k-points): from 7 s (bands at 1 k-point) to 33 s (bands at 320 k-points) on 16 vCPUs (AMD EPYC), summing to 1.9 min.", "BoltzTraP2, band interpolation and Boltzmann transport (54 atoms, 6 bands, 314 irreducible k-points): 6 s on 4 vCPUs (AMD EPYC).", "Together these used 31 vCPU-minutes."]}}